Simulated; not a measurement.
{"formula": "Ta6Mo", "space_group": "I4/mmm", "property": "Bader charges", "method": {"name": "r²SCAN, with Bader's analysis of the density", "program": "our DFT code", "known_error": "In our tests on over 100 crystals, our DFT code's and VASP's mean charges of an element differed by 0.01 e in the median, and by about 0.3 e at most, in perchlorates, where our DFT code's match a calculation with all the electrons."}, "notes": ["Sites are numbered by element in the order of the structure's list, and are given only where an element's atoms differ by 0.05 e or more.", "A Bader charge is not an oxidation state: in a salt it's usually smaller, and in an alloy it also counts how the atoms share the space.", "Our own script averages the atoms' charges, and gives any maximum of the density on a bond between two like atoms of a non-metal or metalloid to those atoms.", "Electrons between the atoms, as in an electride, count as an atom's unless the density has a maximum there.", "The values leave out spin–orbit coupling."], "structure": {"cell": {"a": 3.267, "c": 23.147}, "sites": [["Ta", "4e", 0, 0, 0.1419], ["Ta", "4e", 0, 0, 0.286], ["Ta", "4e", 0, 0, 0.4324], ["Mo", "2a", 0, 0, 0]], "relaxed_in": "r²SCAN", "starting_structure": "a calculated one from the Alexandria database"}, "values": {"mean_charges_e": {"Ta": 0.1, "Mo": -0.59}, "charges_of_unlike_sites_e": {"Ta1": 0.01, "Ta2": 0.0, "Ta3": 0.29}, "mean_basin_volumes_Å3": {"Ta": 17.6, "Mo": 18.1}}, "ground_state": {"method": "r²SCAN", "program": "our DFT code", "energy_above_hull_meV_per_atom": 16, "magnetic_order": "none"}, "notes_on_the_results": {"notes": ["The remaining notes are on the crystal's structure and ground state.", "Another structure of this formula, one from Alexandria in space group C2/m, lies 8 meV per atom below the crystal."]}, "run_times": {"this_property": ["Our DFT code, r²SCAN single point with Bader charges (7 atoms, 675 k-points): 36 s on 4 vCPUs (Intel Xeon)."]}}